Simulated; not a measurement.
{"formula": "Li3Mg2PuO6", "space_group": "C2/m", "property": "relaxed structure and formation energy", "method": {"name": "r²SCAN", "program": "dft", "known_error": "On compounds of Pa to Cm in our tests, with or without rVV10, it missed over 50 measured formation enthalpies by 0.07 to 0.08 eV per atom and 147 volumes by 2.2% on average."}, "notes": ["A learned potential took the relaxation's first steps, and DFT finished it. No distortion of lower symmetry was looked for, except any that an order of spins or orbitals brings, so the crystal may be unstable against one.", "The values with spin–orbit coupling rest on a further run, with no atom moved and the spins started along c. All the others leave it out. With Pa to Cm we haven't tested the coupling's effect on the formation energy against measurement, and it can differ much between functionals and between programs.", "The hull is built from a list of measured and predicted phases of these elements, in the same method. Most of those were relaxed by a learned potential and then loosely by DFT, which in a few left the potential's cell as it was.", "In our tests the cohesive energies of Th to Cm missed by up to 1 eV per atom.", "The density takes Pu's mass number as 244.", "A label such as Li1 counts that element's sites, in the structure's order.", "The formation energy is relative to bcc Li, hcp Mg, distorted δ-Pu (not its usual form, antiferromagnetic in r²SCAN, unlike the real metal) and O₂ molecules.", "Our list of phases has no other structure of this formula, so none was compared.", "A partly filled 5f shell has several states in r²SCAN, and a calculation can end in one that is up to 0.1 eV per atom above the lowest, with another gap and another ranking of the magnetic orders.", "The moments on plutonium are the spins alone, without the orbital moment, which opposes the spin and is usually as large or larger. The real moments on plutonium, and their order, may be quite different, or they may vanish.", "Plutonium has no stable isotope, so this crystal is radioactive.", "Its gap is called direct or indirect in the zone of the magnetic cell, which is twice as large as the crystal's primitive cell and folds its bands. r²SCAN puts the filled 5f levels of plutonium too high and the empty ones too low, so the real gap may be much wider than r²SCAN's, as it was by 1.5 to 2 eV in our tests of three dioxides.", "r²SCAN can choose the wrong magnetic order, or give one to a crystal that really has none."], "values": {"formation_energy_eV_per_atom": -2.664, "energy_above_hull_meV_per_atom": 52, "cohesive_energy_eV_per_atom": 5.03, "band_gap_eV": 1.29, "gap_is_direct": false, "least_direct_gap_eV": 1.31, "density_g_per_cm3": 5.57, "volume_Å3_per_atom": 10.17, "magnetic_order": "antiferromagnetic", "kind_of_order_is_decided_in_this_method": true, "net_moment_μB_per_formula_unit": 0.0, "formation_energy_with_spin_orbit_eV_per_atom": -2.695, "band_gap_with_spin_orbit_eV": 1.31, "dimensions_of_bonding": 3, "is_polar": false, "nearest_neighbours_Å": {"Li–O": 2.07, "Mg–O": 2.09, "Pu–O": 2.09}, "neighbours": {"Li1": "6 O (2 at 2.15 and 4 at 2.25 Å) [LiO₆ octahedron]", "Li2": "6 O (2 at 2.07, 2 at 2.16 and 2 at 2.44 Å) [LiO₆ octahedron, uneven bonds, angles 85 to 102°]", "Mg": "6 O (2 at 2.09 and 4 at 2.12 Å) [MgO₆ octahedron, angles 84 to 94°]", "Pu": "6 O (2 at 2.09 and 4 at 2.16 Å) [PuO₆ octahedron, angles 86 to 94°]", "O1": "1 Pu at 2.09 Å, 2 Mg at 2.12 Å and 3 Li (1 at 2.15 and 2 at 2.44 Å)", "O2": "3 Li (1 at 2.07, 1 at 2.16 and 1 at 2.25 Å), 2 Mg at 2.09 and 2.12 Å and 1 Pu at 2.16 Å"}, "shortest_distances_of_other_pairs_Å": {"Li–Li": 2.87, "Li–Mg": 2.9, "Mg–Mg": 3.07, "Li–Pu": 3.08, "Mg–Pu": 3.08}, "lowest_mixture_of_other_formulas": [{"formula": "Li3PuO4", "space_group": "I4/mmm", "share_of_atoms": 0.667, "formation_energy_eV_per_atom": -2.588, "structure_is_by_analogy": true}, {"formula": "MgO", "space_group": "Fm-3m", "share_of_atoms": 0.333, "formation_energy_eV_per_atom": -2.973, "structure_is_from": "the Materials Project"}], "energy_above_that_mixture_meV_per_atom": 52}, "structure": {"cell": {"a": 5.307, "b": 9.363, "c": 5.166, "beta": 108.06}, "sites": [["Li", "2a", 0, 0, 0], ["Li", "4g", 0, 0.3082, 0], ["Mg", "4h", 0, 0.1678, 0.5], ["Pu", "2d", 0, 0.5, 0.5], ["O", "4i", 0.2344, 0, 0.7269], ["O", "8j", 0.2419, 0.3313, 0.7351]], "relaxed_in": "r²SCAN", "before_relaxation": {"source": "a calculated one from the Alexandria database", "space_group": "C2/m", "cell": {"a": 5.355, "b": 9.407, "c": 5.253, "beta": 108.53}, "sites": [["Li", "2a", 0, 0, 0], ["Li", "4g", 0, 0.3147, 0], ["Mg", "4h", 0, 0.1676, 0.5], ["Pu", "2d", 0, 0.5, 0.5], ["O", "4i", 0.2392, 0, 0.7276], ["O", "8j", 0.2423, 0.3324, 0.7343]]}}, "notes_on_the_results": {"notes": ["The lowest orders that were compared lie within 1 meV per magnetic atom of each other, so in this method the crystal would order only below about 10 K, if at all, unless other pairs of spins couple more strongly.", "Through its 6 O, each Li shares edges with 6 Li, 4 Mg and 2 Pu, and corners with 4 Mg and 2 Pu. Through its 6 O, Mg shares edges with 6 Li, 3 Mg and 3 Pu, and corners with 6 Li. Through its 6 O, Pu shares edges with 6 Li and 6 Mg, and corners with 6 Li."]}, "run_times": {"relaxation_and_ground_state": ["The learned potential PET-OMat, first guess at the structure, which DFT may not use (12 atoms): 7 s on 4 vCPUs (AMD EPYC).", "r²SCAN single point, 7 runs: from 14 s (12 atoms, 60 k-points, light settings) to 61 s (12 atoms, 80 k-points, spin-polarised) on 4 vCPUs (Intel Xeon), summing to 5.4 min.", "r²SCAN single point, 10 runs (spin-polarised): from 18 s (24 atoms, 30 k-points, light settings) to 7.8 min (24 atoms, 144 k-points) on 16 vCPUs (Intel Xeon), summing to 14 min.", "r²SCAN relaxation (12 atoms, 80 k-points, spin-polarised, 10 steps): 82 s on 16 vCPUs (Intel Xeon).", "r²SCAN single point with band energies, 4 runs (24 atoms, spin-polarised): from 38 s (32 k-points, bands at 13 k-points) to 2.8 min (144 k-points, bands at 60 k-points) on 16 vCPUs (Intel Xeon), summing to 7.8 min.", "r²SCAN+SOC single point with band energies (24 atoms, 32 k-points, bands at 13 k-points): 5.2 min on 16 vCPUs (Intel Xeon).", "Together these used 7.9 vCPU-hours."]}}